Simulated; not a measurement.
{"material": "amorphous SiO₂/largely crystalline HfO₂ with an oxide layer of 75% Nb and 25% Li", "family": "dipole layers between amorphous silica and largely crystalline hafnia", "design": {"dopant": "Li", "codopant": "Nb", "share": 75}, "added_cations_1e14_per_cm2": {"Li": 1.81, "Nb": 5.44}, "method": "Learned potentials made this structure. NEP89 quenched the two films, and PET-MAD relaxed them, and then, with every mass set to 25 u, melted the middle of the stack at 5000 K, held it at 3200 K for 4.5 ps, cooled it to 1400 K in 9 ps and then to 100 K, and relaxed it. r²SCAN at 500 eV (PAW, Γ point, dipole correction) then relaxed it for up to 12 steps, towards 0.12 eV/Å. Atoms tagged 0 stayed where the potentials put them, and those tagged 2 moved as one body. The undoped stacks' and crystalline oxides' values were calculated beforehand in the DFT code, with the same PAW files. A threshold shift is the vacuum step of a blank, which is the same stack with a layer of HfO₂, less this stack's.", "check_against_measurements": "This method missed its check: for six elements, differences between mean shifts were 0.32 V off, where 0.25 was allowed and predicting no change gives 0.44. That supports a large change's direction, and not its size. The other quantities are unchecked. No measured shift was compared for Li. No measured shift was compared for Nb.", "limits": "There is no silicon channel, gate metal or fixed charge, and the layer was put at the interface by hand. The potentials have no explicit long-range electrostatics. PET-MAD's energies favour large dipoles more than r²SCAN's do, so it probably exaggerates differences between layers. The slab's free faces can set its gap. The melt's height is fixed by an assumed volume for each oxide, which the added thickness mostly repeats.", "note": "This is one small glass. Its step scatters from glass to glass by 0.6 to 1.2 V, depending on the layer, so only the mean of many is a prediction. A state's shares are as the DFT code divides it among the atoms, and another division would give other shares.", "zero_of_the_shifts": "The blank only adds HfO₂ to HfO₂, which should shift nothing, yet its vacuum step lies 0.26 ± 0.05 V from that of the stack with no layer, for an unknown cause. So the zero of these shifts is unsure by about that much, and those from the blank were mostly more negative than the measured ones.", "threshold_shift_of_all_cells_V": {"mean": -0.38, "standard_error": 0.066, "cells": 128, "mean_from_the_stack_with_no_layer": -0.116}, "r2SCAN": {"vacuum_step_hafnia_less_silica_eV": 0.864, "slab_gap_eV": 3.073, "highest_filled_state_shares": {"O": 0.95, "Si": 0.0, "Hf": 0.03, "Li": 0.0, "Nb": 0.02}, "lowest_empty_state_shares": {"O": 0.71, "Si": 0.25, "Hf": 0.0, "Li": 0.04, "Nb": 0.0}, "threshold_shift_V": -2.246, "largest_force_left_eV_per_angstrom": 0.112, "dopants": {"Li": {"effective_coordination_number": 2.72, "oxygen_bond_angstrom": 2.024, "share_of_its_oxygens_on_Si": 0.83, "share_of_its_oxygens_on_Hf": 0.33}, "Nb": {"effective_coordination_number": 5.11, "oxygen_bond_angstrom": 1.956, "share_of_its_oxygens_on_Si": 0.08, "share_of_its_oxygens_on_Hf": 0.73}}, "Si_O_Si_bridges": 45, "oxygens_on_one_Si": 6, "O_O_bonds": 0}, "structure_from_the_learned_potentials": {"cell_angstrom": [10.5, 10.5, 29.0], "elements": "O O O O O O O O Si O Si O O O Si O Si O O Si O Si O O Si Si Si O O O Si O O O Si O Si O O O Si O O O O O O O O Si Si Si Si O Si O O O O Si O O Si O Si O Si O O O Si Si Hf O O Hf Hf O O O O Hf O O O O O Hf O Hf O O O O Hf O O Hf O Hf O Hf O O O O O O Hf O O O O Hf Hf Hf O Hf O O Hf O O O Hf O Hf O O O Hf Hf O O Hf O Hf O O O Hf O Hf O O O O O O Li Nb O Nb O O Li O O Nb Nb O O O Nb O Nb O O", "tags": "001010101101101100101000000111100101010101101000101000101111001110101011212122221212212111121121211212122211222212112122112122122122112111121211111111111111111111111111", "positions_angstrom": [[5.346, 7.885, 5.414], [6.791, 5.822, 5.815], [9.587, 10.234, 12.79], [0.037, 2.566, 6.63], [6.0, 4.898, 12.213], [3.437, 4.273, 8.049], [8.622, 5.153, 11.986], [1.665, 0.792, 5.662], [3.764, 8.966, 11.27], [6.257, 0.73, 10.153], [1.586, 2.216, 6.424], [7.165, 4.874, 9.79], [0.272, 9.109, 10.669], [2.336, 8.826, 7.16], [7.284, 10.259, 9.323], [1.648, 3.293, 9.791], [7.77, 0.373, 6.263], [4.191, 5.452, 5.79], [7.373, 2.814, 11.382], [1.474, 7.513, 7.637], [4.974, 1.856, 12.15], [8.383, 5.905, 6.084], [7.542, 0.557, 7.858], [5.347, 9.317, 7.61], [9.937, 8.491, 5.874], [5.214, 8.133, 8.725], [2.143, 9.734, 5.799], [0.362, 3.838, 11.916], [4.486, 4.388, 14.34], [4.203, 8.089, 9.932], [9.889, 10.367, 11.232], [5.153, 6.782, 7.81], [8.458, 3.424, 7.95], [2.442, 2.137, 11.952], [2.932, 2.97, 8.864], [3.455, 10.493, 10.782], [5.375, 6.476, 6.213], [5.111, 6.864, 13.582], [8.534, 5.994, 7.709], [2.434, 8.15, 11.67], [9.028, 3.075, 6.452], [4.375, 8.943, 15.054], [9.827, 4.918, 9.727], [8.937, 9.77, 5.964], [0.404, 6.522, 11.494], [9.098, 7.178, 5.338], [3.725, 9.862, 5.358], [1.899, 6.135, 6.857], [8.646, 10.329, 10.174], [8.52, 4.809, 8.82], [5.621, 5.361, 13.758], [2.922, 4.879, 6.618], [5.168, 9.394, 5.982], [10.449, 7.977, 7.329], [5.389, 8.434, 13.848], [0.84, 8.941, 5.095], [6.695, 8.68, 9.368], [0.167, 1.301, 10.918], [6.819, 10.429, 15.911], [1.077, 2.6, 11.171], [6.382, 10.398, 5.549], [2.355, 1.893, 7.81], [1.142, 7.772, 10.756], [4.086, 2.409, 9.814], [6.493, 1.458, 11.599], [8.192, 1.866, 5.755], [3.733, 1.532, 11.179], [2.261, 3.598, 5.826], [1.588, 7.299, 9.241], [8.988, 4.465, 5.6], [10.106, 5.137, 11.325], [7.297, 4.42, 11.426], [3.945, 2.42, 23.48], [6.884, 5.263, 14.766], [2.656, 4.173, 23.85], [0.426, 9.16, 16.751], [1.28, 4.172, 22.38], [0.157, 9.422, 22.083], [7.937, 5.915, 21.889], [7.932, 9.417, 21.889], [0.132, 5.913, 18.681], [3.942, 9.42, 23.48], [8.338, 1.601, 17.692], [5.41, 5.921, 22.082], [5.096, 7.67, 23.901], [5.31, 5.045, 17.384], [2.683, 9.42, 21.897], [5.498, 5.723, 19.339], [6.094, 7.658, 20.291], [3.649, 4.573, 16.247], [5.487, 2.269, 18.935], [7.901, 7.669, 23.841], [9.176, 3.747, 19.772], [2.305, 5.084, 17.779], [1.279, 7.673, 22.382], [7.691, 9.259, 18.542], [2.651, 0.67, 23.851], [7.507, 2.437, 19.446], [3.916, 6.979, 18.856], [3.947, 5.92, 23.478], [1.359, 0.727, 20.318], [6.531, 4.172, 22.375], [9.31, 1.14, 19.983], [10.342, 7.673, 23.905], [5.098, 4.171, 23.902], [2.653, 7.673, 23.853], [0.727, 7.253, 16.164], [3.931, 4.446, 19.875], [9.19, 9.42, 23.472], [2.687, 5.924, 21.896], [0.16, 2.422, 22.084], [5.406, 9.422, 22.085], [6.647, 4.235, 20.293], [9.192, 2.421, 23.473], [8.138, 0.015, 14.255], [2.165, 9.51, 19.623], [5.093, 0.671, 23.904], [3.782, 2.368, 19.762], [7.9, 0.673, 23.838], [10.34, 0.671, 23.902], [5.688, 9.508, 19.607], [1.458, 0.298, 16.283], [7.903, 4.173, 23.85], [3.302, 2.549, 15.806], [6.523, 0.672, 22.372], [7.934, 2.429, 21.889], [9.014, 9.617, 19.975], [0.163, 5.923, 22.089], [10.345, 4.17, 23.904], [2.53, 8.896, 17.635], [1.277, 0.672, 22.38], [9.192, 5.919, 23.475], [2.33, 2.222, 18.413], [3.942, 0.03, 19.778], [6.526, 7.672, 22.372], [1.647, 7.693, 20.291], [2.286, 5.825, 19.626], [3.46, 6.562, 15.919], [6.805, 0.53, 20.292], [2.685, 2.418, 21.898], [8.944, 5.829, 19.893], [5.408, 2.422, 22.084], [0.31, 2.48, 19.585], [6.94, 8.718, 14.163], [8.396, 7.231, 16.476], [8.076, 1.974, 14.868], [7.044, 0.512, 12.695], [7.461, 6.103, 18.619], [0.125, 2.984, 17.62], [5.335, 4.946, 9.011], [7.315, 5.672, 16.604], [9.31, 7.704, 20.363], [4.032, 8.077, 16.738], [9.346, 4.846, 16.134], [1.319, 4.098, 20.334], [4.167, 2.541, 14.071], [4.847, 9.09, 12.43], [7.506, 3.839, 17.309], [8.859, 2.749, 16.355], [1.546, 2.148, 16.409], [1.58, 4.433, 15.624], [0.075, 2.286, 15.29], [9.208, 9.606, 15.878], [7.23, 8.862, 16.697], [0.166, 9.483, 18.684], [0.536, 5.513, 16.764], [5.335, 9.286, 17.69], [5.984, 7.304, 16.522]]}, "structure_after_r2SCAN": {"cell_angstrom": [10.5, 10.5, 29.0], "elements": "O O O O O O O O Si O Si O O O Si O Si O O Si O Si O O Si Si Si O O O Si O O O Si O Si O O O Si O O O O O O O O Si Si Si Si O Si O O O O Si O O Si O Si O Si O O O Si Si Hf O O Hf Hf O O O O Hf O O O O O Hf O Hf O O O O Hf O O Hf O Hf O Hf O O O O O O Hf O O O O Hf Hf Hf O Hf O O Hf O O O Hf O Hf O O O Hf Hf O O Hf O Hf O O O Hf O Hf O O O O O O Li Nb O Nb O O Li O O Nb Nb O O O Nb O Nb O O", "tags": "001010101101101100101000000111100101010101101000101000101111001110101011212122221212212111121121211212122211222212112122112122122122112111121211111111111111111111111111", "positions_angstrom": [[5.346, 7.885, 5.414], [6.791, 5.822, 5.815], [9.7, 10.087, 12.661], [0.037, 2.566, 6.63], [5.92, 4.78, 12.006], [3.437, 4.273, 8.049], [8.59, 5.07, 11.957], [1.665, 0.792, 5.662], [3.742, 8.921, 11.257], [6.242, 0.661, 10.094], [1.586, 2.216, 6.424], [7.164, 4.843, 9.75], [0.35, 9.114, 10.489], [2.336, 8.826, 7.16], [7.301, 10.215, 9.297], [1.658, 3.312, 9.785], [7.77, 0.373, 6.263], [4.191, 5.452, 5.79], [7.392, 2.722, 11.304], [1.474, 7.513, 7.637], [5.005, 1.747, 12.11], [8.383, 5.905, 6.084], [7.542, 0.557, 7.858], [5.347, 9.317, 7.61], [9.937, 8.491, 5.874], [5.214, 8.133, 8.725], [2.143, 9.734, 5.799], [0.376, 3.828, 11.905], [4.515, 4.189, 14.134], [4.188, 8.062, 9.905], [9.951, 10.33, 11.121], [5.153, 6.782, 7.81], [8.458, 3.424, 7.95], [2.45, 2.102, 11.909], [2.932, 2.97, 8.864], [3.431, 10.445, 10.76], [5.375, 6.476, 6.213], [5.115, 6.716, 13.39], [8.534, 5.994, 7.709], [2.417, 8.091, 11.646], [9.028, 3.075, 6.452], [4.492, 8.729, 14.962], [9.828, 4.886, 9.719], [8.937, 9.77, 5.964], [0.329, 6.532, 11.451], [9.098, 7.178, 5.338], [3.725, 9.862, 5.358], [1.899, 6.135, 6.857], [8.686, 10.288, 10.091], [8.52, 4.809, 8.82], [5.613, 5.211, 13.586], [2.922, 4.879, 6.618], [5.168, 9.394, 5.982], [10.449, 7.977, 7.329], [5.452, 8.264, 13.724], [0.84, 8.941, 5.095], [6.711, 8.636, 9.333], [0.173, 1.302, 10.845], [6.933, 10.131, 15.755], [1.085, 2.588, 11.155], [6.382, 10.398, 5.549], [2.355, 1.893, 7.81], [1.132, 7.742, 10.717], [4.083, 2.373, 9.794], [6.524, 1.359, 11.548], [8.192, 1.866, 5.755], [3.738, 1.481, 11.153], [2.261, 3.598, 5.826], [1.605, 7.228, 9.218], [8.988, 4.465, 5.6], [10.084, 5.11, 11.326], [7.292, 4.323, 11.358], [4.117, 2.104, 23.27], [6.934, 5.055, 14.504], [2.828, 3.857, 23.64], [0.565, 8.873, 16.545], [1.452, 3.856, 22.17], [0.329, 9.106, 21.873], [8.109, 5.599, 21.679], [8.104, 9.101, 21.679], [0.249, 5.578, 18.474], [4.114, 9.104, 23.27], [8.458, 1.33, 17.519], [5.582, 5.605, 21.872], [5.268, 7.354, 23.691], [5.453, 4.76, 17.147], [2.855, 9.104, 21.687], [5.656, 5.412, 19.11], [6.233, 7.332, 20.079], [3.759, 4.32, 16.07], [5.629, 1.976, 18.786], [8.073, 7.353, 23.631], [9.339, 3.431, 19.556], [2.412, 4.771, 17.574], [1.451, 7.357, 22.172], [7.854, 8.953, 18.373], [2.823, 0.354, 23.641], [7.663, 2.116, 19.287], [4.06, 6.667, 18.602], [4.119, 5.604, 23.268], [1.531, 0.423, 20.108], [6.703, 3.856, 22.165], [9.482, 0.82, 19.785], [10.514, 7.357, 23.695], [5.27, 3.855, 23.692], [2.825, 7.357, 23.643], [0.87, 6.962, 15.984], [4.088, 4.146, 19.65], [9.362, 9.104, 23.262], [2.859, 5.608, 21.686], [0.332, 2.107, 21.874], [5.578, 9.107, 21.875], [6.84, 3.967, 20.072], [9.364, 2.106, 23.263], [8.23, -0.224, 14.121], [2.316, 9.211, 19.425], [5.265, 0.356, 23.694], [3.908, 2.058, 19.563], [8.072, 0.357, 23.628], [10.512, 0.355, 23.692], [5.85, 9.205, 19.441], [1.589, 0.0, 16.038], [8.075, 3.858, 23.64], [3.453, 2.283, 15.628], [6.695, 0.356, 22.162], [8.106, 2.113, 21.679], [9.196, 9.292, 19.787], [0.335, 5.607, 21.879], [10.517, 3.854, 23.694], [2.653, 8.615, 17.442], [1.449, 0.356, 22.17], [9.364, 5.603, 23.265], [2.457, 1.9, 18.187], [4.096, -0.291, 19.567], [6.698, 7.356, 22.162], [1.815, 7.379, 20.073], [2.429, 5.507, 19.424], [3.592, 6.303, 15.722], [6.969, 0.223, 20.095], [2.857, 2.102, 21.688], [9.047, 5.51, 19.679], [5.58, 2.107, 21.874], [0.461, 2.168, 19.374], [7.029, 8.5, 13.913], [8.571, 6.953, 16.26], [8.184, 1.716, 14.705], [7.129, 0.376, 12.568], [7.599, 5.823, 18.366], [0.258, 2.691, 17.401], [5.244, 5.054, 9.228], [7.46, 5.396, 16.355], [9.472, 7.37, 20.146], [4.166, 7.774, 16.623], [9.454, 4.557, 15.895], [1.502, 3.766, 20.118], [4.427, 2.305, 14.029], [4.861, 9.017, 12.367], [7.629, 3.578, 17.07], [9.002, 2.478, 16.185], [1.688, 1.857, 16.198], [1.7, 4.163, 15.404], [0.206, 2.002, 15.082], [9.338, 9.33, 15.668], [7.388, 8.568, 16.537], [0.32, 9.192, 18.47], [0.649, 5.217, 16.563], [5.504, 8.952, 17.533], [6.144, 7.025, 16.286]]}, "run_times": ["melt and quench of 2 cells with the learned potential PET-MAD, 64 runs (168 atoms): 2,368 to 6,025 s each on 4 vCPUs (AMD EPYC, Intel Xeon).", "r²SCAN relaxation, 128 runs (168 atoms): 86 to 1,017 s each on 16 vCPUs (AMD EPYC, Intel Xeon).", "HSE06 single point, 4 runs (168 atoms): 381 to 480 s each on 16 vCPUs (AMD EPYC)."]}